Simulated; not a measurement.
{"formula": "YSc2Ir9", "space_group": "R-3m", "property": "band gap", "method": {"name": "HSE06, without phonons or spin–orbit coupling", "program": "dft", "known_error": "In our tests HSE06 closed several narrow gaps, of up to 0.3 eV, and an optical one of 0.75 eV. A zero can also be false where the real crystal has a lower symmetry."}, "values": {"band_gap_eV": 0.0, "band_gap_with_spin_orbit_eV": null}, "structure": {"cell": {"a": 5.212, "c": 25.815}, "sites": [["Y", "3a", 0, 0, 0], ["Sc", "6c", 0, 0, 0.1392], ["Ir", "3b", 0, 0, 0.5], ["Ir", "6c", 0, 0, 0.3337], ["Ir", "18h", 0.1656, 0.8344, 0.2494]], "relaxed_in": "r²SCAN", "starting_structure": "a calculated one from the Alexandria database"}, "ground_state": {"method": "r²SCAN", "program": "dft", "energy_above_hull_meV_per_atom": 74, "band_gap_eV": 0.0, "band_gap_with_spin_orbit_eV": 0.0, "magnetic_order": "none"}, "notes_on_the_results": {"notes": ["HSE06 with spin–orbit coupling wasn't run, since so plain a metal would have no gap with it either."]}, "run_times": {"this_property": ["HSE06 single point with band energies (12 atoms, 108 k-points, bands at 8 k-points): 90 s on 16 vCPUs (Intel Xeon)."]}}